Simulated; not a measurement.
{"formula": "C14H8Cl2", "space_group": "P-1", "property": "Bader charges", "method": {"name": "r²SCAN+rVV10, with Bader's analysis of the density", "program": "our DFT code", "known_error": "In our tests on over 100 crystals, our DFT code's and VASP's mean charges of an element differed by 0.01 e in the median, and by about 0.3 e at most, in perchlorates, where our DFT code's match a calculation with all the electrons."}, "notes": ["Sites are numbered by element in the order of the structure's list, and are given only where an element's atoms differ by 0.05 e or more.", "A Bader charge is not an oxidation state: in a salt it's usually smaller, and in an alloy it also counts how the atoms share the space.", "Our own script averages the atoms' charges, and gives any maximum of the density on a bond between two like atoms of a non-metal or metalloid to those atoms."], "caution": "The crystal's structure or ground state is in some doubt; see the notes after the results.", "values": {"mean_charges_e": {"C": 0.0, "H": 0.06, "Cl": -0.25}, "charges_of_unlike_sites_e": {"C1": 0.05, "C2": -0.03, "C3": -0.03, "C4": -0.03, "C5": 0.03, "C6": 0.03, "C7": -0.02, "C8": 0.03, "C9": -0.02, "C10": -0.02, "C11": 0.05, "C12": -0.03, "C13": 0.03, "C14": -0.03}, "mean_basin_volumes_Å3": {"C": 10.2, "H": 6.4, "Cl": 27.9}}, "structure": {"cell": {"a": 3.78, "b": 8.586, "c": 16.255, "alpha": 105.49, "beta": 90.56, "gamma": 100.13}, "sites": [["C", "2i", 0.0341, 0.3473, 0.4473], ["C", "2i", 0.034, 0.7186, 0.0236], ["C", "2i", 0.047, 0.2907, 0.8959], ["C", "2i", 0.0987, 0.8393, 0.1762], ["C", "2i", 0.125, 0.646, 0.4747], ["C", "2i", 0.1609, 0.4875, 0.4201], ["C", "2i", 0.2527, 0.7879, 0.4468], ["C", "2i", 0.2664, 0.8578, 0.0103], ["C", "2i", 0.3225, 0.4806, 0.3411], ["C", "2i", 0.3241, 0.9753, 0.1665], ["C", "2i", 0.3569, 0.872, 0.929], ["C", "2i", 0.4054, 0.7755, 0.3701], ["C", "2i", 0.4155, 0.9904, 0.084], ["C", "2i", 0.4389, 0.6201, 0.3164], ["H", "2i", 0.03, 0.8309, 0.2396], ["H", "2i", 0.0816, 0.3802, 0.0316], ["H", "2i", 0.2276, 0.3977, 0.8876], ["H", "2i", 0.2254, 0.907, 0.4875], ["H", "2i", 0.353, 0.3622, 0.3003], ["H", "2i", 0.4372, 0.0742, 0.2218], ["H", "2i", 0.4401, 0.389, 0.7446], ["H", "2i", 0.5032, 0.8859, 0.3506], ["Cl", "2i", 0.076, 0.1565, 0.3811], ["Cl", "2i", 0.1768, 0.7122, 0.8403]], "relaxed_in": "r²SCAN+rVV10", "starting_structure": "a measured one from the Crystallography Open Database"}, "ground_state": {"method": "r²SCAN+rVV10", "program": "our DFT code", "energy_above_hull_meV_per_atom": 172, "magnetic_order": "none"}, "notes_on_the_results": {"notes": ["The remaining notes are on the crystal's structure and ground state.", "Its volume ends 6% smaller than in the measured structure from which it began. The calculation leaves out thermal and zero-point expansion.", "In our tests on crystals of molecules, so narrow a gap in r²SCAN+rVV10 was typically 25 to 40% narrower than HSE06's, which may itself be too narrow."]}, "run_times": {"this_property": ["Our DFT code, r²SCAN+rVV10 single point with Bader charges (48 atoms, 80 k-points): 27 s on 16 vCPUs (AMD EPYC)."]}}